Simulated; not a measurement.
{"formula": "LaS2", "space_group": "P2_1/c", "property": "surface energy and band edges", "of": {"face": "(1 0 0)", "termination": "S, with La at 0.73 Å beneath it as cut"}, "method": {"name": "r²SCAN on a slab, with HSE06 for the band edges that are marked so", "program": "dft", "known_error": "In our tests on ten faces, ionisation energies were on average 0.4 eV off in HSE06 and 0.8 in r²SCAN, and up to 1.1 and 1.7 too low (MgO), and seven faces' affinities 0.3 and 0.4 eV off on average, and up to 0.9 and 1.2; the surface energy is untested."}, "notes": ["The cut breaks 11.7 La–S (2.94 Å) bonds per nm², for the two new faces together.", "The slab is bare and stoichiometric. A learned potential (PET-OMat) chose its cut and starting positions, from which r²SCAN relaxed it, with its middle held. A reconstruction may have been missed."], "values": {"surface_energy_J_per_m2": 0.59, "ionisation_energy_eV": 5.64, "electron_affinity_eV": 4.7, "ionisation_energy_hse06_eV": 5.98, "electron_affinity_hse06_eV": 4.65, "gap_at_face_eV": 0.94, "tensile_surface_stress_averaged_over_directions_N_per_m": 2.0, "outer_atoms_move_out_from_slab_middle_A": {"S": 0.05}}, "structure": {"cell": {"a": 8.215, "b": 4.15, "c": 8.227, "beta": 90.09}, "sites": [["La", "4e", 0.2232, 0.2081, 0.3695], ["S", "4e", 0.1347, 0.7351, 0.1261], ["S", "4e", 0.4973, 0.65, 0.3954]], "relaxed_in": "r²SCAN", "starting_structure": "a calculated one from the Materials Project", "slab": {"atoms": 36, "thickness_A": 24.6, "surface_cell": {"a": 4.15, "b": 8.23, "gamma": 90.0}}}, "ground_state": {"method": "r²SCAN", "program": "dft", "energy_above_hull_meV_per_atom": 0, "magnetic_order": "none"}, "notes_on_the_results": {"notes": ["The remaining notes are on the crystal's structure and ground state.", "At its size, the gap in r²SCAN is typically 20 to 40% too narrow, by our tests, and can be under half the real one."]}, "run_times": {"this_property": ["The learned potential PET-OMat, first guess at the structure, which DFT may not use (12 atoms): 16 s on 4 vCPUs (AMD EPYC).", "The learned potential PET-OMat, screening and relaxations of candidate slabs, 3 runs (at most 128 atoms): from 28 s (1 face) to 6.5 min (15 faces) on 16 vCPUs, summing to 7.5 min.", "r²SCAN relaxation in a fixed cell, 6 runs (cell with vacuum): from 16 s (36 atoms, 18 k-points, 2 steps) to 96 s (36 atoms, 18 k-points, 5 steps) on 16 vCPUs (AMD EPYC), summing to 4.2 min.", "r²SCAN single point, 6 runs (cell with vacuum): from 21 s to 42 s (both of those: 36 atoms, 28 k-points) on 16 vCPUs (AMD EPYC), summing to 2.5 min.", "r²SCAN single point, 6 runs: from 19 s (12 atoms, 140 k-points) to 36 s (24 atoms, 8 k-points, cell with vacuum) on 4 vCPUs (AMD EPYC), summing to 2.4 min.", "r²SCAN single point with band energies, 3 runs (36 atoms, cell with vacuum): from 57 s to 80 s (both of those: 28 k-points, bands at 26 k-points) on 16 vCPUs (AMD EPYC), summing to 3.3 min.", "r²SCAN single point with band energies, 2 runs (12 atoms, 72 k-points, bands at 1 k-point): 15 s each on 4 vCPUs (AMD EPYC).", "HSE06 single point (12 atoms, 72 k-points): 23 s on 16 vCPUs (AMD EPYC).", "HSE06 single point, 3 runs (24 atoms, 8 k-points, cell with vacuum): 7.6 to 18 min each on 16 vCPUs (AMD EPYC), summing to 40 min.", "Together these used 16 vCPU-hours.", "These runs were for 3 cuts of its faces together."]}}